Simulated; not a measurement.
{"formula": "La2Co2Ni", "space_group": "C2/m", "property": "Bader charges", "method": {"name": "r²SCAN, with Bader's analysis of the density", "program": "our DFT code", "known_error": "In our tests on over 100 crystals, our DFT code's and VASP's mean charges of an element differed by 0.01 e in the median, and by about 0.3 e at most, in perchlorates, where our DFT code's match a calculation with all the electrons."}, "notes": ["Sites are numbered by element in the order of the structure's list, and are given only where an element's atoms differ by 0.05 e or more.", "A Bader charge is not an oxidation state: in a salt it's usually smaller, and in an alloy it also counts how the atoms share the space.", "Our own script averages the atoms' charges, and gives any maximum of the density on a bond between two like atoms of a non-metal or metalloid to those atoms.", "Electrons between the atoms, as in an electride, count as an atom's unless the density has a maximum there.", "The remaining notes are on the crystal's structure and ground state.", "r²SCAN puts the magnetic metals Cr, Fe and Co too low in energy beside many of their compounds, so one that has been made can seem unstable, most of all where that element is among its competing phases.", "r²SCAN can give a metal moments that are too large, or that the real one lacks, and can choose the wrong order."], "caution": "The crystal's structure or ground state is in some doubt; see the notes after the results.", "structure": {"cell": {"a": 10.147, "b": 4.727, "c": 9.12, "beta": 116.54}, "sites": [["La", "4i", 0.3069, 0, 0.3987], ["La", "4i", 0.3189, 0, 0.9138], ["Co", "8j", 0.0014, 0.2469, 0.7383], ["Ni", "2a", 0, 0, 0], ["Ni", "2c", 0, 0, 0.5]], "relaxed_in": "r²SCAN", "starting_structure": "a guess, made by putting other elements into a known structure and scaling its cell"}, "values": {"mean_charges_e": {"La": 1.12, "Co": -0.7, "Ni": -0.83}, "charges_of_unlike_sites_e": {"La1": 1.15, "La2": 1.08, "Ni1": -0.88, "Ni2": -0.78}, "mean_basin_volumes_Å3": {"La": 22.5, "Ni": 18.1, "Co": 17.4}}, "ground_state": {"method": "r²SCAN", "program": "our DFT code", "energy_above_hull_meV_per_atom": 68, "magnetic_order": "antiferromagnetic"}, "notes_on_the_results": {"notes": ["The remaining notes are on the crystal's structure and ground state.", "The crystal's relaxation began in space group Immm with 5 atoms in the primitive cell, and didn't keep that symmetry.", "The pattern of the opposed spins is in doubt, since the order that was lowest in rougher runs seems to lack a change of structure by which the ground state gained."]}, "run_times": {"this_property": ["Our DFT code, r²SCAN single point with Bader charges (20 atoms, 256 k-points, spin-polarised): 5.5 min on 16 vCPUs (Intel Xeon)."]}}